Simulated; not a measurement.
{"formula": "La2Y2Ru", "space_group": "C2/m", "property": "orbital make-up of the electronic states", "method": {"name": "r²SCAN, with Löwdin's projections of the states", "program": "our DFT code", "known_error": "In our tests on 61 crystals, our DFT code and VASP agreed within 0.05 eV on a centre and 1 point on a share nine times in ten, but another choice of orbitals often changes a share by 10 to 60% of itself, and typically moves a centre by 0.1 eV, or by 0.3 for an early metal's d and 0.7 for a metal's p."}, "notes": ["Our DFT code projects the states on free atoms' orbitals, made orthogonal by Löwdin's method, and our own script averages over energy, so counts and shares are approximate.", "A shell's centre is the mean energy of the middle 80% of its filled states, over all its element's atoms, and its marks are the means around their 10% and 90% points. Its count includes its share of the bonds, so a formally empty shell has one too.", "Energies are from the Fermi level, and states are counted down to −12 eV, or −17 for La 5d and Y 4d. A shell may have gaps between its marks, so its centre is a mean and needn't be a level. Weight in a distant band can pull a mark far out, and the centre too.", "Densities of states are of both spins, and are converged to about 5%, except beside narrow peaks and in dips. Those at the Fermi level are averaged over about 0.1 eV, so beside a steep edge they take in its tail.", "The rest of the states lies in shells that aren't named, such as most elements' outer s, or in no orbital, as between the atoms. Most metals' empty p shells aren't projected on, so their neighbours' counts and shares take in part of that weight.", "The d shells of La and Y are wide enough to take in part of the neighbours' states, so their weight in the filled states and at the Fermi level can be too high.", "The f shell of La is empty in the free atom, so its count is mixed in from other states, and its weight in the filled states and at the Fermi level depends much on the projection."], "caution": "The crystal's structure or ground state is in some doubt; see the notes after the results.", "values": {"filled_shells": {"La 5d": {"electrons_per_atom": 2.3, "centre_eV": -1.56, "lower_mark_eV": -2.9, "upper_mark_eV": -0.3}, "La 4f": {"electrons_per_atom": 0.2, "centre_eV": -1.6, "lower_mark_eV": -2.8, "upper_mark_eV": -0.2}, "Y 4d": {"electrons_per_atom": 1.8, "centre_eV": -1.29, "lower_mark_eV": -2.7, "upper_mark_eV": -0.2}, "Ru 4d": {"electrons_per_atom": 7.4, "centre_eV": -2.4, "lower_mark_eV": -2.9, "upper_mark_eV": -1.6}}, "states_at_the_fermi_level_per_eV_per_atom": 0.93, "mean_states_per_eV_per_atom_in_ranges_from_the_fermi_level": {"−1.5 to 0 eV": 0.92, "−0.3 to 0 eV": 0.91, "0 to 0.3 eV": 1.16, "0 to 1.5 eV": 1.38}, "shares_at_the_fermi_level_percent": {"La 5d": 40, "Y 4d": 37, "Ru 4d": 5, "La 4f": 4, "the rest": 13}, "states_at_the_fermi_level_per_eV_per_atom_of_its_element": {"La 5d": 0.94, "La 4f": 0.097, "Y 4d": 0.87, "Ru 4d": 0.22}}, "structure": {"cell": {"a": 24.381, "b": 4.276, "c": 6.174, "beta": 91.12}, "sites": [["La", "4i", 0.0537, 0, 0.2608], ["La", "4i", 0.31, 0, 0.5478], ["Y", "4i", 0.1883, 0, 0.9751], ["Y", "4i", 0.4304, 0, 0.2276], ["Ru", "4i", 0.127, 0, 0.5897]], "relaxed_in": "r²SCAN", "starting_structure": "a calculated one from the Alexandria database"}, "ground_state": {"method": "r²SCAN", "program": "our DFT code", "energy_above_hull_meV_per_atom": 66, "magnetic_order": "ferromagnetic"}, "notes_on_the_results": {"notes": ["Within 1.5 eV of the Fermi level the density of states, per eV and atom and averaged over about 0.1 eV, is highest (1.88) at the upper end of that range. Within 1.5 eV of the Fermi level it is lowest (0.71) at −0.60 eV.", "The remaining notes are on the crystal's structure and ground state.", "DFT often gives a metal weak moments that the real one lacks, so this one's may not be real."]}, "run_times": {"this_property": ["Our DFT code, r²SCAN single point with density of states (10 atoms, 486 k-points, 2,816-point k-mesh for the density of states, spin-polarised): 3.9 min on 16 vCPUs (AMD EPYC)."]}}